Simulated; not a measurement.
{"fragment": "O3", "formula": "O3", "face": "Rh(111)", "about": "Part of a network of reactions for the thermal atomic layer deposition of Rh on itself. The slab was cut from the crystal at rev-vdW-DF2's lattice (a = 3.811 Å), and is 6.6 Å thick, with its lowest 50% of atoms held. In rev-vdW-DF2's tests of this slab with Cl, CO and an adatom, a finer k-mesh than the energies' moved an energy of adsorption by up to 0.01 eV (0.6%), a wider cell (where the site was the same) by 0.04 eV (2.1%), and more held layers by 0.06 eV (3.0%), where the percentages are of those energies' mean size. The clean slab has no moment in rev-vdW-DF2, but r²SCAN+rVV10 has a magnetic state that is 3 meV an atom lower, which isn't used.", "method": "Plane-wave PAW DFT. rev-vdW-DF2 made the structures and vibrations, from starts that learned potentials proposed, and r²SCAN+rVV10, optB88-vdW and RPBE are single points on those structures. optB88-vdW is close kin to rev-vdW-DF2, so their agreement shows little, and RPBE has no dispersion, so it binds large fragments too weakly. A star marks what is adsorbed. Each fragment is alone in its cell on a clean face, where a film that grows is crowded and rough. Energies are electronic, with no zero-point energy unless they say so. The slab is Rh64, with its lowest 32 atoms held, in a cell of 1.01 nm² by 25 Å, with a dipole correction. Its k-mesh is 2×2 shifted for structures and 3×3 shifted for energies, which are extrapolated from a Gaussian smearing of 0.2 eV. Each energy had a search for lower electronic states. rev-vdW-DF2's also tested for a magnet, and the other methods have spin only where it found one. Free molecules and solids were relaxed in rev-vdW-DF2 too, in cells and meshes of their own, and each method has one cutoff for them and the slab. Atoms count as bonded within 1.22 times the sum of their covalent radii plus 0.1 Å, and hollows of different stacking aren't told apart. Wavenumbers are with the slab held still, so by the reduced mass the stretch of a bond to one of its atoms is too low, by up to about half where that atom is much the lighter.", "search": "The learned potential PET-MAD relaxed 48 starts, which were made by bringing the free molecule down onto the face, and as that could put its centre on the slab, 48 more that were docked. It then tried 32 changes to the lowest. Another learned potential relaxed 48 more starts. DFT relaxed 5 of the proposed structures.", "known_errors": ["Against 9 binding energies of H, O and small molecules on Ru, Rh and Ir, derived from measurements, the mean absolute error was 0.33 eV (29% of the mean size) in rev-vdW-DF2, 0.49 (43%) in r²SCAN+rVV10, 0.33 (29%) in optB88-vdW and 0.29 (25%) in RPBE. In rev-vdW-DF2, all of them were too strong. RPBE's error is mostly that of NH₃ and two alkanes, which it binds too weakly or not at all. In rev-vdW-DF2, 7 differences between them of over 0.2 eV (0.61 on average) were 25% off, and 100% had the right sign. So rev-vdW-DF2 missed our pass mark (0.2 eV and 25%, with differences under 50% off and 85% right in sign). Trends between faces are barely tested. No measured case had a halogen, a precursor or a large ligand, or was on Mo or a compound.", "A random 75 early fragments were searched again, about three times as hard and from another seed. In rev-vdW-DF2 that found a state over 0.1 eV lower (3% of a mean formation energy) in 6 of them, by at most 0.8 eV. The larger ones among them had had about 50 to 65 starts on PET-MAD, where later ones have 112."], "first_starts_that_became_something_else_on_PET-MAD": {"O2* + O*": 45}, "outcome": "No minimum was found in which it stays whole. In rev-vdW-DF2 the lowest of its starts relaxed to O2* + O*.", "run_times": ["a search for a fragment's poses with the learned potential PET-MAD (67 atoms): 278 s on 16 vCPUs (AMD EPYC).", "relaxations with a learned potential, and not DFT (67 atoms): 8 s on one shared H100.", "rev-vdW-DF2 relaxation of a slab, 6 runs (64 to 67 atoms): 27 to 222 s each on 16 vCPUs (AMD EPYC).", "rev-vdW-DF2 single point on a slab, with a search for lower electronic states, 2 runs (64 atoms): 18 to 247 s each on 16 vCPUs (AMD EPYC).", "r²SCAN+rVV10 single point on a slab, with a search for lower electronic states (64 atoms): 101 s on 16 vCPUs (AMD EPYC).", "optB88-vdW single point on a slab, with a search for lower electronic states (64 atoms): 40 s on 16 vCPUs (AMD EPYC).", "RPBE single point on a slab, with a search for lower electronic states (64 atoms): 29 s on 16 vCPUs (AMD EPYC)."]}